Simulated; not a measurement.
{"formula": "AgAu4Zn5", "space_group": "P4/mmm", "property": "plasma frequency and Fermi velocity", "method": {"name": "r²SCAN", "program": "The DFT code and BoltzTraP2 26.3.1", "known_error": "In our tests on 28 metals, its plasma frequencies missed the measured ones by 13% in the median and were mostly too high, most of all in the magnets Fe and FeSn, at 1.7 and 2.6 times the measured."}, "notes": ["BoltzTraP2 interpolated the bands from 840 irreducible k-points. The sums over the Fermi surface are at 300 K, without spin–orbit coupling. The plasma frequency is Drude's, unscreened. All electrons are taken to have one mean free path λ, which isn't calculated. Correlations that make electrons heavier are left out."], "values": {"plasma_frequency_eV": 8.65, "rms_fermi_velocity_1e5_m_per_s": 14.0, "resistivity_times_mean_free_path_1e-16_ohm_m2": 9.45, "lowest_plasma_frequency_eV": 8.36, "highest_plasma_frequency_eV": 8.79, "resistivity_times_mean_free_path_along_best_axis_1e-16_ohm_m2": 9.03, "resistivity_times_mean_free_path_along_worst_axis_1e-16_ohm_m2": 10.4}, "structure": {"cell": {"a": 3.179, "c": 15.418}, "sites": [["Ag", "1a", 0, 0, 0], ["Au", "2g", 0, 0, 0.1989], ["Au", "2g", 0, 0, 0.3998], ["Zn", "1d", 0.5, 0.5, 0.5], ["Zn", "2h", 0.5, 0.5, 0.1012], ["Zn", "2h", 0.5, 0.5, 0.2996]], "relaxed_in": "r²SCAN", "starting_structure": "a calculated one from the Alexandria database"}, "ground_state": {"method": "r²SCAN", "program": "dft", "energy_above_hull_meV_per_atom": 18, "magnetic_order": "none"}, "notes_on_the_results": {"notes": ["The plasma frequency is 8.79 eV in the ab plane and 8.36 along c, with a root mean square of 8.65. On their own k-mesh, these sums have 0.23 states per eV and atom at the Fermi level.", "The resistivity times λ is 9.03 × 10⁻¹⁶ Ω m² in the ab plane and 10.4 along c, with a harmonic mean of 9.45."]}, "run_times": {"this_property": ["r²SCAN single point with band energies (10 atoms, 288 k-points, bands at 63 k-points): 18 s on 4 vCPUs (AMD EPYC).", "r²SCAN single point with band energies, 7 runs (10 atoms, 288 k-points): from 11 s (bands at 144 k-points) to 23 s (bands at 320 k-points) on 16 vCPUs (AMD EPYC), summing to 2.2 min.", "BoltzTraP2, band interpolation and Boltzmann transport, 4 runs (10 atoms): from 10 s (6 bands, 63 irreducible k-points) to 18 s (7 bands, 840 irreducible k-points) on 4 vCPUs (AMD EPYC), summing to 52 s.", "Together these used 40 vCPU-minutes."]}}